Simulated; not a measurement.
{"formula": "Ba2MnTiSe6", "space_group": "P-3m1", "property": "relaxed structure and formation energy", "method": {"name": "r²SCAN+rVV10", "program": "dft", "known_error": "On compounds with a large volume per atom in our tests, it missed measured formation enthalpies by 0.06 eV per atom and volumes by 1.7% on average. Its competing phases and elements may have used one too. Put on one zero, their energies agreed within 0.13 meV per atom in nine of ten, but about one magnetic run in fifty ended in another state."}, "notes": ["A learned potential took the relaxation's first steps, and DFT finished it. No distortion of lower symmetry was looked for, except any that an order of spins or orbitals brings, so the crystal may be unstable against one.", "The hull is built from a list of measured and predicted phases of these elements, in the same method. Most of those were relaxed by a learned potential and then loosely by DFT, which in a few left the potential's cell as it was.", "In our tests the cohesive energies of 22 transition metals missed by 0.4 eV per atom on average, and a compound carries its elements' errors in proportion.", "The formation energy is relative to bcc Ba, antiferromagnetic δ-Mn (lower in r²SCAN+rVV10 than its usual form), ω-Ti (lower in r²SCAN+rVV10 than its usual form) and trigonal Se.", "Our list of phases has no other structure of this formula, so none was compared.", "r²SCAN+rVV10 can give a metal moments that are too large, or that the real one lacks, and can choose the wrong order."], "caution": "Some of these results are doubtful; see the notes after them.", "values": {"formation_energy_eV_per_atom": -1.562, "energy_above_hull_meV_per_atom": 33, "cohesive_energy_eV_per_atom": 4.47, "band_gap_eV": 0.0, "states_at_fermi_level_per_eV_per_atom": 0.1, "unenhanced_sommerfeld_coefficient_mJ_per_K2_per_mol_of_atoms": 0.24, "density_g_per_cm3": 5.56, "volume_Å3_per_atom": 25.41, "magnetic_order": "antiferromagnetic", "kind_of_order_is_decided_in_this_method": true, "net_moment_μB_per_formula_unit": 0.0, "dimensions_of_bonding": 3, "is_polar": false, "nearest_neighbours_Å": {"Mn–Se": 2.49, "Ti–Se": 2.55, "Ba–Se": 3.49}, "neighbours": {"Ba": "12 Se (3 at 3.49, 6 at 3.50 and 3 at 3.73 Å) [BaSe₁₂ anticuboctahedron]", "Mn": "6 Se at 2.49 Å and 2 Ti at 3.00 Å [MnSe₆ octahedron]", "Ti": "6 Se at 2.55 Å and 2 Mn at 3.00 Å [TiSe₆ octahedron, angles 87 to 93°]", "Se": "1 Mn at 2.49 Å, 1 Ti at 2.55 Å (Mn–Se–Ti 73°) and 4 Ba (1 at 3.49, 2 at 3.50 and 1 at 3.73 Å)"}, "lowest_mixture_of_other_formulas": [{"formula": "Ba2TiSe5", "space_group": "P2_1/c", "share_of_atoms": 0.8, "formation_energy_eV_per_atom": -1.761, "structure_is_by_analogy": true}, {"formula": "MnSe", "space_group": "P6_3/mmc", "share_of_atoms": 0.2, "formation_energy_eV_per_atom": -0.93, "structure_is_from": "the Materials Project"}], "energy_above_that_mixture_meV_per_atom": 33}, "structure": {"cell": {"a": 6.996, "c": 5.996}, "sites": [["Ba", "2d", "1/3", "2/3", 0.2339], ["Mn", "1a", 0, 0, 0], ["Ti", "1b", 0, 0, 0.5], ["Se", "6i", 0.1669, 0.8331, 0.758]], "relaxed_in": "r²SCAN+rVV10", "before_relaxation": {"source": "a calculated one, made by putting other elements into a structure from the Materials Project or the Crystallography Open Database and relaxing it with the learned potential PET-OMat", "space_group": "P-3m1", "cell": {"a": 7.048, "c": 5.976}, "sites": [["Ba", "2d", "1/3", "2/3", 0.2387], ["Mn", "1a", 0, 0, 0], ["Ti", "1b", 0, 0, 0.5], ["Se", "6i", 0.1667, 0.8333, 0.7595]]}}, "notes_on_the_results": {"notes": ["The states at the Fermi level are averaged over about 0.1 eV. Its bands overlap so little that this average may be what gives it most of them, so they and the Sommerfeld coefficient are only rough.", "In a separate calculation of its elastic constants at 0 K, a strain lowered the structure's energy, so it came out mechanically unstable. These values are for it undistorted.", "Through its 12 Se, Ba shares faces with 8 Ba, 3 Mn and 3 Ti, and corners with 6 Ba, 3 Mn and 3 Ti. Through its 6 Se, Mn shares faces with 6 Ba and 2 Ti, and corners with 6 Ba. Through its 6 Se, Ti shares faces with 6 Ba and 2 Mn, and corners with 6 Ba.", "A non-collinear magnetic order, of which none was calculated, is likely to be lower.", "It has no gap, as the valence and conduction bands overlap, by at least 0.15 eV.", "Its bands, in r²SCAN+rVV10, touch or overlap only slightly, and that functional can close a real gap."]}, "run_times": {"relaxation_and_ground_state": ["The learned potential PET-OMat, first guess at the structure, which DFT may not use (10 atoms): 6 s on 4 vCPUs (Intel Xeon).", "r²SCAN+rVV10 single point, 3 runs (10 atoms, spin-polarised): from 13 s (150 k-points, light settings) to 19 s (144 k-points, light settings) on 4 vCPUs (AMD EPYC), summing to 49 s.", "r²SCAN+rVV10 single point, 5 runs (spin-polarised): from 11 s (20 atoms, 75 k-points, light settings) to 52 s (20 atoms, 216 k-points) on 16 vCPUs (AMD EPYC), summing to 2.1 min.", "r²SCAN+rVV10 relaxation (10 atoms, 189 k-points, spin-polarised, 6 steps): 17 s on 16 vCPUs (AMD EPYC).", "r²SCAN+rVV10 single point with band energies, 3 runs (20 atoms, 216 k-points, spin-polarised): from 55 s (bands at 25 k-points) to 1.8 min (bands at 149 k-points) on 16 vCPUs (AMD EPYC), summing to 3.8 min.", "Together these used 1.7 vCPU-hours."]}}